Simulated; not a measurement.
{"formula": "CaFe4Sb12", "space_group": "Im-3", "property": "sound speeds, the Debye temperature, and rough estimates of the thermal conductivity", "method": {"name": "Christoffel's equation for sound, starting from the crystal as relaxed in r²SCAN", "program": "VASP 6.6.1", "in_general": "The elastic constants, from strained cells in the ground state's own method, give the speeds and the Debye temperature. Cahill's model gives the conductivity of a glass, and Slack's formula a rough one for the crystal, with no scattering calculated and the anharmonicity guessed from Poisson's ratio. In our test on 51 measured crystals, with r²SCAN's elastic constants, Slack's was typically off by a factor of 2.6, either way. The ground state's own program gives the stresses. Our own scripts fit the elastic constants to them, and apply the published formulas."}, "values": {"longitudinal_sound_speed_of_a_polycrystal_in_km/s": null, "shear_sound_speed_of_a_polycrystal_in_km/s": null, "Debye_mean_of_the_sound_speeds_in_km/s": null, "highest_sound_speed_in_any_direction_in_km/s": null, "lowest_sound_speed_in_any_direction_in_km/s": null, "acoustic_impedance_of_a_polycrystal_in_MRayl": null, "Debye_temperature_from_the_elastic_constants_in_K": null, "least_lattice_thermal_conductivity_at_300_K_by_Cahill's_model_in_W/(m_K)": null, "lattice_thermal_conductivity_at_300_K_by_Slack's_formula_in_W/(m_K)": null}, "structure": {"cell": {"a": 9.204}, "sites": [["Ca", "2a", 0, 0, 0], ["Fe", "8c", 0.25, 0.25, 0.25], ["Sb", "24g", 0, 0.1599, 0.3361]], "relaxed_in": "r²SCAN", "starting_structure": "a calculated one from the Materials Project"}, "notes_on_the_results": {"notes": ["Sound, from the elastic constants by VASP's r²SCAN: not settled, since a strained cell's calculation failed."]}, "run_times": {"this_calculation": ["The learned potential PET-OMat, finite-difference Hessian to precondition DFT's relaxation (34 atoms): 11 s on 4 vCPUs (AMD EPYC).", "VASP, r²SCAN relaxation in a fixed cell for the elastic constants, unfinished (34 atoms, 5×5×5 k-mesh, spin-polarised): 5.0 h on 32 vCPUs (AMD EPYC).", "Together these used 160 vCPU-hours."]}}